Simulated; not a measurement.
{"formula": "C12H24MnN10O10", "space_group": "P-1", "property": "magnetic ground state among collinear orders", "method": {"name": "r²SCAN+rVV10", "program": "dft", "known_error": "On insulators without a U in our tests, it told rightly whether a magnet has a net moment or is an antiferromagnet in 124 of 135, missed measured ordered moments by 0.4 μB on average, and gave an order to 9 of 22 that really have none. Its competing phases and elements may have used any of our builds. Put on one zero, their energies agreed within 0.13 meV per atom in nine of ten, but about one magnetic run in fifty ended in another state."}, "notes": ["The moments are spins alone, and a site's is that within a sphere whose radius is about 0.4 of its atom's shortest bond.", "Without a U, the gap in r²SCAN+rVV10 of a compound with moments on an open d shell can be several times too narrow."], "caution": "Some of these results are doubtful; see the notes after them.", "values": {"magnetic_order": "ferromagnetic", "kind_of_order_is_decided_in_this_method": false, "net_moment_μB_per_formula_unit": 5.0, "magnetisation_T": 0.12, "site_moments_μB": {"Mn": 4.25}}, "structure": {"cell": {"a": 7.588, "b": 7.551, "c": 9.66, "alpha": 77.11, "beta": 82.38, "gamma": 66.09}, "sites": [["Mn", "1a", 0, 0, 0], ["C", "2i", 0.1194, 0.5201, 0.7584], ["C", "2i", 0.2135, 0.5237, 0.5063], ["C", "2i", 0.2849, 0.0068, 0.3707], ["C", "2i", 0.355, 0.4279, 0.406], ["C", "2i", 0.4171, 0.2587, 0.6905], ["C", "2i", 0.4863, 0.7426, 0.5517], ["O", "2i", 0.0708, 0.0835, 0.7735], ["O", "2i", 0.0674, 0.675, 0.4792], ["O", "2i", 0.2152, 0.7072, 0.011], ["O", "2i", 0.2225, 0.095, 0.0437], ["O", "2i", 0.4464, 0.1871, 0.8174], ["N", "2i", 0.2563, 0.4294, 0.6475], ["N", "2i", 0.3686, 0.4718, 0.2621], ["N", "2i", 0.3796, 0.8006, 0.667], ["N", "2i", 0.4555, 0.8288, 0.4123], ["N", "2i", 0.4732, 0.6658, 0.7786], ["H", "2i", 0.0016, 0.1857, 0.6953], ["H", "2i", -0.0043, 0.4783, 0.7708], ["H", "2i", 0.0708, 0.6792, 0.727], ["H", "2i", 0.1799, 0.9851, 0.7273], ["H", "2i", 0.1796, 0.9711, 0.3284], ["H", "2i", 0.1913, 0.4726, 0.8578], ["H", "2i", 0.221, 0.0716, 0.464], ["H", "2i", 0.2662, 0.6311, 0.1044], ["H", "2i", 0.2826, 0.1453, 0.9567], ["H", "2i", 0.3244, 0.6816, 0.9399], ["H", "2i", 0.3311, 0.9925, 0.096], ["H", "2i", 0.3262, 0.1104, 0.2898]], "relaxed_in": "r²SCAN+rVV10", "starting_structure": "a measured one from the Crystallography Open Database"}, "ground_state": {"method": "r²SCAN+rVV10", "program": "dft", "energy_above_hull_meV_per_atom": 164}, "notes_on_the_results": {"notes": ["Its volume ends 8% smaller and its cell's b ends 7% shorter than in the measured structure from which it began. The calculation leaves out thermal and zero-point expansion.", "The magnetic order is undecided, since the lowest states are too close to rank with confidence. One of them has opposed spins and no net moment, and the values are for another. The spins lie 7.6 Å or more apart and hardly couple, so they would be paramagnetic at all but the lowest temperatures.", "This is the lowest state found from 12 collinear starts. With the full k-points, and relaxed only where that promised a gain, the best other state, in which the share of Mn–Mn pairs that are opposed is all at 7.55 Å, none at 7.59 Å and all at 9.66 Å, lies within 0.1 meV per Mn of it.", "Holding a net 1 μB per Mn in place of 5 costs 2.1 eV with no atom moved, so that wasn't relaxed. Holding a net 3 μB per Mn in place of 5 costs 1.8 eV with no atom moved, so that wasn't relaxed."]}}